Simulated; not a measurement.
{"formula": "TiTa", "space_group": "P2_1/m", "property": "magnetic ground state among collinear orders", "method": {"name": "r²SCAN", "program": "dft", "known_error": "On metals with no moment on V to Ni or in an f shell in our tests, it told rightly whether a magnet has a net moment or is an antiferromagnet in 4 of 7, gave moments to 7 of 18 that have no magnetic order, and made weak magnets' moments several times too large. Its competing phases and elements may have used any of our builds. Put on one zero, their energies agreed within 0.13 meV per atom in nine of ten, but about one magnetic run in fifty ended in another state."}, "notes": ["The moments are spins alone, and a site's is that within a sphere whose radius is about 0.4 of its atom's shortest bond.", "A label such as Ti1 counts that element's sites, in the structure's order.", "The values with spin–orbit coupling rest on a further run, with no atom moved and the spins started along c. All the others leave it out.", "The polarisation is averaged over about 0.1 eV."], "caution": "Some of these results are doubtful; see the notes after them.", "structure": {"cell": {"a": 5.727, "b": 4.605, "c": 8.459, "beta": 108.64}, "sites": [["Ti", "2e", 0.0295, 0.25, 0.085], ["Ti", "2e", 0.1246, 0.25, 0.7545], ["Ti", "2e", 0.5302, 0.25, 0.0881], ["Ta", "2e", 0.2896, 0.25, 0.4177], ["Ta", "2e", 0.6235, 0.25, 0.7564], ["Ta", "2e", 0.792, 0.25, 0.423]], "relaxed_in": "r²SCAN", "starting_structure": "a calculated one from the Open Quantum Materials Database"}, "values": {"magnetic_order": "ferrimagnetic", "kind_of_order_is_decided_in_this_method": false, "net_moment_μB_per_formula_unit": 0.04, "magnetisation_T": 0.013, "site_moments_μB": {"Ti1": -0.17, "Ti2": 0.32, "Ti3": -0.19, "Ta1": -0.04, "Ta2": 0.14}, "spin_polarisation_at_fermi_level_percent": 7, "with_spin_orbit": {"sizes_of_spin_moments_μB": {"Ti": {"from": 0.17, "to": 0.32}}}, "without_it_on_the_same_k_points": {"sizes_of_spin_moments_μB": {"Ti": {"from": 0.18, "to": 0.33}}}, "list_of_orders": [{"order": "spins opposed in all of the Ta2–Ti3 pairs at 2.92 Å and all of the Ti1–Ti2 pairs at 2.95 Å", "energy_meV_per_magnetic_atom": 0}, {"order": "no moments", "energy_meV_per_magnetic_atom": 1.4}]}, "ground_state": {"method": "r²SCAN", "program": "dft", "energy_above_hull_meV_per_atom": 57}, "notes_on_the_results": {"notes": ["Another order lies about as low in the rougher runs, and the net moment is small, so the kind of order isn't decided.", "By their coarse meshes of k-points, the list's energies can be several meV off.", "Learned potentials relaxed some other structures of this formula and put them higher, and DFT didn't calculate them, so one may still be lower.", "Spins are parallel out to 2.86 Å, and opposed in all of the Ti1–Ti2 pairs at 2.95 Å and in all at 3.01 Å. DFT often gives a metal weak moments that the real one lacks, so this one's may not be real.", "This is the lowest state found from 47 collinear starts. The list's distances and energies, per Ti, are from rougher runs with fewer k-points, on the structure relaxed from parallel spins. The order that ends lowest has all of Ti1–Ti2 at 2.95 Å opposed. Some spins of a parallel start turned over by themselves, so there is no relaxed parallel state to compare with."]}}